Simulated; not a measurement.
{"formula": "Bi2Ga4O9", "space_group": "Pbam", "property": "large polarons", "method": {"name": "r²SCAN, by Fröhlich's model and Feynman's solution of it, from the band masses, the Born charges and the vibrations at Γ", "program": "dft", "known_error": "In our tests on six simple semiconductors and halides, the electrons' coupling lay within 20% of the value that follows from measurements in five (listed by Devreese, arXiv:cond-mat/0004497) and was half of it in CuCl (whose measured phonon we took from memory), and holes, edges of d or f bands and compounds of Pb, Bi or Po weren't tested."}, "notes": ["Spin–orbit coupling is left out. Where the edge is made of the p, d or f levels of Bi, it can change a mass severalfold, and the other values change with the mass.", "Masses are in electron masses, at the polar phonons' energy from each band edge, and α is the Fröhlich coupling. The model leaves out short-range forces, which can trap a carrier whatever its α.", "Here k is in the reciprocal vectors of the cell that is given.", "The remaining notes are on the crystal's structure and ground state.", "With spin–orbit coupling a gap in r²SCAN is usually too narrow, so it needn't be nearer the real one than the gap without."], "caution": "Some of these results are doubtful; see the notes after them.", "structure": {"cell": {"a": 7.965, "b": 8.309, "c": 5.906}, "sites": [["Bi", "4g", 0.1748, 0.3297, 0], ["Ga", "4e", 0, 0, 0.2582], ["Ga", "4h", 0.1493, 0.6632, 0.5], ["O", "2d", 0, 0.5, 0.5], ["O", "4g", 0.1473, 0.0685, 0], ["O", "4h", 0.1321, 0.0927, 0.5], ["O", "8i", 0.1301, 0.7929, 0.2433]], "relaxed_in": "r²SCAN", "starting_structure": "a measured one from the Crystallography Open Database"}, "values": {"electron_frohlich_coupling": null, "electron_polaron_binding_meV": null, "electron_polaron_mass_m_e": null, "hole_frohlich_coupling": null, "hole_polaron_binding_meV": null, "hole_polaron_mass_m_e": null, "mean_longitudinal_polar_phonon_meV": null}, "ground_state": {"method": "r²SCAN", "program": "dft", "energy_above_hull_meV_per_atom": 0, "magnetic_order": "none"}, "notes_on_the_results": {"notes": ["A vibration at Γ is imaginary, at 39i cm⁻¹, so the crystal would distort. That vibration's kinetic energy is 56% O and 35% Bi.", "ε∞ is 4.30. What follows is for the undistorted crystal, and leaves out any vibration that stays imaginary with the long wave's own field. By the others, 1/ε∞ − 1/ε₀, as a mean over directions, is 0.184. The longitudinal polar modes that screen most lie between 11 and 90 meV. One mean stands for them only roughly. Of all this, only ε∞ counts as a value.", "Electrons, at the zone-boundary point k = (0, 0, 0.5): the conductivity mass is 0.64, and α uses ⟨√m⟩² = 0.67. Summed over the polar modes, α is 2.74, and with a mean phonon of 47 meV the length √(ħ/2mω) is 10.9 Å. The polaron is bound by 135 meV, and its mass is 1.2. None of these numbers for the electrons counts as a value, since the crystal would distort.", "Holes, at a point near k = (0, 0.22, 0): the conductivity mass is 2.6, and α uses ⟨√m⟩² = 4.1. Summed over the polar modes, α is 7.00, and with a mean phonon of 46 meV the length √(ħ/2mω) is 4.5 Å. The polaron is bound by 374 meV, and its mass is 310. With the band's anisotropy, the coupling is taken to add to the polaron's mass as α = 10.15 would in a round band. By direction and band, the masses run from about 1.9 to 7.8 or more, so one mass stands for them only roughly. The polaron's binding and mass are unsure, since so strongly coupled a carrier may well trap itself and hop, which a large polaron's model doesn't describe. None of these numbers for the holes counts as a value, since the crystal would distort, and since in r²SCAN another valley, or a flat stretch of the band, lies within 0.05 eV of their edge, and the model leaves that out.", "The remaining notes are on the crystal's structure and ground state.", "The ground state's band edges weren't searched for again with spin–orbit coupling, so its gap with that may be too wide.", "Without spin–orbit coupling, a wide gap in r²SCAN of an oxide of Bi is typically within about 10% of the measured edge of absorption."]}, "run_times": {"this_property": ["r²SCAN DFPT Γ-point phonons, permittivity and Born charges with their ground state (30 atoms, 24 k-points, 96-point k-mesh for the field's response in a reduced basis): 7.4 min on 16 vCPUs (AMD EPYC).", "r²SCAN single point with band energies, 4 runs (30 atoms, 24 k-points): from 11 s (bands at 14 k-points) to 40 s (bands at 99 k-points) on 16 vCPUs, summing to 92 s.", "r²SCAN single point with band energies (30 atoms, 24 k-points, bands at 1 k-point): 16 s on 4 vCPUs (AMD EPYC).", "Together these used 2.4 vCPU-hours."]}}